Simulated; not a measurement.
{"formula": "AlSiO3(OH)", "space_group": "P2_1/c", "property": "band gap", "method": {"name": "HSE06, without phonons or spin–orbit coupling, but for the values that name the coupling", "program": "dft"}, "notes": ["The remaining notes are on the crystal's structure and ground state.", "The measured crystal that matches it was made under high pressure, and may be only metastable at normal pressure."], "structure": {"cell": {"a": 7.002, "b": 4.373, "c": 9.185, "beta": 129.99}, "sites": [["Al", "4e", 0.1397, 0.029, 0.4353], ["H", "4e", 0.1373, 0.5359, 0.6878], ["Si", "4e", 0.4076, 0.0265, 0.8199], ["O", "4e", 0.1307, 0.7037, 0.7592], ["O", "4e", 0.1376, 0.1945, 0.6243], ["O", "4e", 0.3734, 0.1886, 0.9796], ["O", "4e", 0.3938, 0.7007, 0.1535]], "relaxed_in": "r²SCAN", "starting_structure": "a measured one from the Crystallography Open Database"}, "values": {"band_gap_eV": 8.02, "gap_type": "direct", "valence_top_at": "Γ", "conduction_bottom_at": "Γ", "least_direct_gap_eV": 8.02, "band_gap_with_spin_orbit_eV": 8.02}, "ground_state": {"method": "r²SCAN", "program": "dft", "energy_above_hull_meV_per_atom": 63, "band_gap_eV": 6.9, "magnetic_order": "none"}, "notes_on_the_results": {"notes": ["Spin–orbit coupling doesn't change the gap in r²SCAN on this structure, and so is taken not to change HSE06's."], "on_the_method": {"known_error": "In our tests on 19 crystals other than halides to which it gave over 6 eV, HSE06 missed the measured gap, mostly an edge of absorption, by 0.65 eV on average, and was usually too narrow."}}, "run_times": {"this_property": ["HSE06 single point with band energies (28 atoms, 45 k-points, bands at 3 k-points): 22 s on 16 vCPUs (AMD EPYC).", "r²SCAN+SOC single point with band energies (28 atoms, 48 k-points, with a search for the band edges over many further k-points): 12 s on 16 vCPUs (AMD EPYC).", "Together these used 9.1 vCPU-minutes.", "Of these, the runs added for a study of the band edges with spin–orbit coupling (methods run: r²SCAN+SOC) used 3.2 vCPU-minutes.", "A calculation may also rest on runs that weren't added for it."]}}